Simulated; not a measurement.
{"formula": "BaEuGa4O8", "space_group": "Imm2", "property": "Mössbauer parameters", "of": {"nucleus": "151Eu"}, "method": {"name": "r²SCAN", "program": "dft", "known_error": "In our tests its isomer shifts missed 26 measured ones by 1.3 mm/s on average, of a range of 14."}, "notes": ["The parameters are for atoms at rest. Velocities are for the γ ray of 21.54 keV. The coupling is eQVzz, for the ground level's tabulated quadrupole moment Q of +903 mb (Stone, IAEA, INDC(NDS)-0833, 2021).", "The isomer shift is against EuF₃, from the density at the nucleus by a straight line that is fitted to the measured shifts of 26 sites. It spreads the shifts of Eu(II) about half as widely again as they are measured. For Eu(III) it has held only in oxides and a fluoride. Beside Cl and Br, r²SCAN left that ion partly divalent, and its shift 4 mm/s too low. We haven't compared this nucleus's calculated couplings with measured ones.", "Spin–orbit coupling is left out, which can move the gradients at and beside Eu. In our tests it moved some heavy elements' by next to nothing, and Bi's in Bi₂Se₃ by over half.", "The gradients are those of the magnetic state, whose order, uneven filling of the orbitals or slight distortion can give a site a gradient or an asymmetry that the structure's symmetry forbids.", "In a metal, Eu that is really trivalent or of intermediate valence can come out too nearly divalent, with a shift that is several mm/s too low.", "The remaining notes are on the crystal's structure and ground state.", "r²SCAN can make the volume of a compound of divalent Eu 5% too small.", "r²SCAN can choose the wrong magnetic order in a metal."], "caution": "The crystal's structure or ground state is in some doubt; see the notes after the results.", "structure": {"cell": {"a": 8.397, "b": 9.28, "c": 5.234}, "sites": [["Ba", "2a", 0, 0, 0], ["Eu", "2b", 0, 0.5, 0.4317], ["Ga", "8e", 0.2075, 0.3325, 0.9596], ["O", "4c", 0.2013, 0, 0.5813], ["O", "4d", 0, 0.3225, 0.075], ["O", "8e", 0.2108, 0.3328, 0.6066]], "relaxed_in": "r²SCAN", "starting_structure": "a calculated one from the Open Quantum Materials Database"}, "values": {"sites": {"Eu": {"isomer_shift_mm_per_s": -11.2, "quadrupole_coupling_mm_per_s": -15.48, "Vzz_1e21_V_per_m2": -12.3, "asymmetry": 0.56, "Vzz_axis": "along b"}}}, "ground_state": {"method": "r²SCAN", "program": "dft", "energy_above_hull_meV_per_atom": 12, "magnetic_order": "ferromagnetic", "kind_of_order_is_decided_in_this_method": false}, "notes_on_the_results": {"notes": ["No hyperfine field is given, since in our tests at Eu and Gd its contact part was 3 to 8 times the whole measured field.", "The remaining notes are on the crystal's structure and ground state.", "Going by its formulas, the lowest mixture of competing phases holds more trivalent Eu than the crystal does. r²SCAN binds that ion too weakly, and so puts the crystal too low against that mixture.", "The magnetic order is undecided, since the lowest states are too close to rank with confidence.", "r²SCAN puts europium's filled 4f states too high, which often closes a gap, and then makes its magnetic order unreliable. In that functional the crystal's electrons nearly fill whole bands, so the real one may well be a semiconductor."]}, "run_times": {"this_property": ["r²SCAN single point with electric field gradients, 2 runs (14 atoms, spin-polarised): 1.8 min (500 k-points) and 3.0 min (1,008 k-points) on 16 vCPUs (Intel Xeon)."]}}